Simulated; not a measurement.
{"formula": "Y3Pt2Au", "space_group": "Cmmm", "property": "electric field gradients and quadrupole couplings", "method": {"name": "r²SCAN", "program": "dft", "known_error": "These runs use's own PAW data, which differ from the ground state's."}, "notes": ["The gradients are for atoms at rest. Vzz is the tensor's principal value of largest size. A coupling is the size of eQVzz/h, for the isotope's tabulated quadrupole moment Q (Stone, IAEA, INDC(NDS)-0833, 2021). A site's number counts its element's sites in the structure's order.", "Spin–orbit coupling is left out, which can move the gradients at and beside Pt and Au. In our tests it moved some heavy elements' by next to nothing, and Bi's in Bi₂Se₃ by over half."], "caution": "Some of these results are doubtful; see the notes after them.", "values": {"sites": {"Y1": {"Vzz_1e21_V_per_m2": -1.77, "asymmetry": 0.8}, "Y2": {"Vzz_1e21_V_per_m2": 0.88, "asymmetry": 0.4}, "Pt": {"Vzz_1e21_V_per_m2": null}, "Au": {"Vzz_1e21_V_per_m2": -3.5, "asymmetry": 0.77, "Vzz_axis": "along c", "isotope": "197Au", "quadrupole_coupling_size_MHz": 46.3, "highest_NQR_line_MHz": 25.3}}}, "structure": {"cell": {"a": 4.982, "b": 14.874, "c": 3.519}, "sites": [["Y", "2a", 0, 0, 0], ["Y", "4i", 0, 0.3287, 0], ["Pt", "4j", 0, 0.1645, 0.5], ["Au", "2c", 0.5, 0, 0.5]], "relaxed_in": "r²SCAN", "starting_structure": "a calculated one from the Alexandria database"}, "ground_state": {"method": "r²SCAN", "program": "dft", "energy_above_hull_meV_per_atom": 72, "magnetic_order": "none"}, "notes_on_the_results": {"notes": ["In 10²¹ V/m², Vzz comes out as −2.21 (asymmetry 0.02) at Pt. That isn't given as a value, since it changes much with the k-points.", "At Au, a coarser mesh of k-points changes the gradient by 17%.", "By Löwdin's projections in the DFT code, Au's d orbitals hold 9.60 electrons, and dxy + dx²−y² − (dxz + dyz)/2 − dz² is 0.00, with z along the axis of Vzz. These counts move charge from anions to cations, so they compare only between sites with like neighbours, and to about 0.03 electron. A positive imbalance makes Vzz more positive, but uneven p orbitals, which aren't counted, often outweigh it.", "The gradient at Au is less sure than the known error says. Those of linear gold(I) were 11 to 38% too small, and those of square-planar gold(III) up to 1.9 mm/s off, most of all where the measured one is near zero.", "At Y1 and Y2, a coarser mesh of k-points may change the gradient by up to a quarter, or by 0.04 × 10²¹ V/m² where it is small."]}, "run_times": {"this_property": ["r²SCAN single point with electric field gradients (6 atoms, 3,072 k-points): 48 s on 4 vCPUs (Intel Xeon).", "r²SCAN single point with electric field gradients on a coarser k-mesh as a check (6 atoms, 1,404 k-points): 50 s on 4 vCPUs (Intel Xeon).", "r²SCAN single point (6 atoms, 672 k-points): 46 s on 4 vCPUs (Intel Xeon).", "Together these used 9.6 vCPU-minutes."]}}